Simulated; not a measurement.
{"formula": "Co2N", "space_group": "Pbcn", "property": "electric field gradients and quadrupole couplings", "method": {"name": "r²SCAN", "program": "dft", "known_error": "In our tests on 74 crystals, none a known magnet or with a U, 83 quadrupole couplings lay typically 10% from the measured ones, but small ones can be far off, and in four salts with nearly degenerate d orbitals Fe's Mössbauer splittings were mostly 1.6 to 3 times too large."}, "notes": ["The gradients are for atoms at rest. Vzz is the tensor's principal value of largest size. A coupling is the size of eQVzz/h, for the isotope's tabulated quadrupole moment Q (Stone, IAEA, INDC(NDS)-0833, 2021).", "The gradients are those of the magnetic state, whose order, uneven filling of the orbitals or slight distortion can give a site a gradient or an asymmetry that the structure's symmetry forbids. Where it makes a site's atoms differ, the largest is given. An NQR line leaves out the hyperfine field of that order, which would split it.", "The remaining notes are on the crystal's structure and ground state.", "r²SCAN can give a metal moments that are too large, or that the real one lacks, and can choose the wrong order.", "r²SCAN puts the magnetic metals Cr, Fe and Co too low in energy beside many of their compounds, so this crystal's energy above the hull may be too high."], "caution": "Some of these results are doubtful; see the notes after them.", "values": {"sites": {"Co": {"Vzz_1e21_V_per_m2": 4.48, "asymmetry": 0.66, "Vzz_axis": "at 47° to its shortest bond (to N)", "isotope": "59Co", "quadrupole_coupling_size_MHz": 45.5, "highest_NQR_line_MHz": 9.3}, "N": {"Vzz_1e21_V_per_m2": -0.58, "asymmetry": 0.49, "isotope": "14N", "quadrupole_coupling_size_MHz": 0.288, "highest_NQR_line_MHz": 0.251}}}, "structure": {"cell": {"a": 4.224, "b": 5.346, "c": 4.86}, "sites": [["Co", "8d", 0.2449, 0.1173, 0.0815], ["N", "4c", 0, 0.8589, 0.25]], "relaxed_in": "r²SCAN", "starting_structure": "a guess, made by putting other elements into another crystal's structure, and relaxing or resizing it with learned potentials"}, "ground_state": {"method": "r²SCAN", "program": "dft", "energy_above_hull_meV_per_atom": 204, "magnetic_order": "antiferromagnetic"}, "notes_on_the_results": {"notes": ["By Löwdin's projections, Co's d orbitals hold 7.78 electrons, and dxy + dx²−y² − (dxz + dyz)/2 − dz² is +0.26, with z along the axis of Vzz. These counts move charge from anions to cations, so they compare only between sites with like neighbours, and to about 0.03 electron. A positive imbalance makes Vzz more positive, but uneven p orbitals, which aren't counted, often outweigh it.", "At N, a coarser mesh of k-points may change the gradient by up to a quarter, or by 0.04 × 10²¹ V/m² where it is small.", "The remaining notes are on the crystal's structure and ground state.", "Another structure of this formula, a measured one (COD 1528414) in space group Pnnm, lies 7 meV per atom below the crystal."]}, "run_times": {"this_property": ["r²SCAN single point with electric field gradients, 2 runs (12 atoms, spin-polarised): 31 s (800 k-points) and 2.1 min (1,716 k-points) on 16 vCPUs.", "r²SCAN single point (12 atoms, 800 k-points, spin-polarised): 64 s on 16 vCPUs (Intel Xeon).", "Together these used 59 vCPU-minutes."]}}